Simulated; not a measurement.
{"material": "5 layers of MoS₂, stacked as AbA BcB AbA BaB AbA", "series": ["5 layers of MoS₂: the stacking changes"], "method": "Plane-wave PAW DFT in VASP, with static nuclei and a dipole correction, for a free-standing stack. It's relaxed in r²SCAN+rVV10 at 380 eV and 12×12 k-points, and again in each of rev-vdW-DF2, optB86b-vdW and LDA, on that method's own lattice. The lattice is the lone layer's. HSE06-D3(BJ) gives single points on the r²SCAN+rVV10 structures, at 350 eV and 6×6 k-points. Levels are generalised Kohn–Sham ones, on the mesh and the lines of symmetry, or for HSE06 on its mesh and at the main method's edges and valleys. Spin–orbit coupling is left out unless it's named, and starts with spin were tried in r²SCAN+rVV10. Each layer's type of structure is assumed, and it may never have been made in that form. The stacking is chosen, and keeps its threefold symmetry. It needn't be the lowest. The FFT grids are set by hand, so that compared runs share them, and VASP warns wherever one is under its accurate size.", "definitions": "A stacking's letters are its planes' sites from the bottom, with capitals for the anions and a space between layers. Two layers are parallel if the sites run the same way from the first plane of each to its second. The binding energy is against the layers alone on the same lattice, per area of one interface, and a spacing is between the facing planes of atoms. The potential's step is the electrostatic potential in the vacuum above less that below, and so is positive where the dipole points up. An electron's vacuum level is that much higher below than above. The polarisation is the dipole per area, which is ε₀ times the step. The moved electrons are those that cross the middle of a gap as the layers are put together.", "known_errors": ["Against measurements, r²SCAN+rVV10's mean absolute error, as a share of their mean, is 16% for the steps of BN's and four dichalcogenides' parallel stacks of 2 to 6 layers (chiefly Wang et al., arXiv:2108.07659, and Cao et al., arXiv:2407.20303; 14 values, mostly too low; 18% in changes between like cases, with 13 of 16 the right way; mark met); 0.3% for hexagonal layers' lattice constants, against their bulk crystals' (11 values, mostly too high; 2.2% in changes between like cases, with 53 of 53 the right way; mark met); 1.6% for the distances between layers' middles, against their bulk crystals' (13 values, mostly too high; 3.4% in changes between like cases, with 67 of 67 the right way; mark met). The marks are our own, and were set beforehand.", "r²SCAN+rVV10's steps are 10% off measured ones in bilayers and 20% in thicker stacks, for BN and dichalcogenides. It puts MoS₂'s above those of WS₂, MoSe₂ and WSe₂, where the one study of all four puts it lowest.", "The LDA has no long-range dispersion. Its binding energies in an early sample of bilayers differ from r²SCAN+rVV10's by 34% (144 cases, mostly below, and 50% at worst).", "Band edges and gaps weren't checked against measurements. These methods' gaps, HSE06's included, are usually under a free layer's quasiparticle gap."], "layers": [{"layer": "MoS₂", "structure": "trigonal prismatic (H)", "r²SCAN+rVV10": {"own_lattice_constant_A": 3.171, "strain_percent": 0.0, "size_of_its_own_step_V": 0.0}}], "each_layer_against_the_one_below": ["parallel", "parallel", "antiparallel", "antiparallel"], "lattice_constant_A": {"r²SCAN+rVV10": 3.171, "rev-vdW-DF2": 3.163, "optB86b-vdW": 3.161, "LDA": 3.12}, "binding_energy_meV_per_A2": {"r²SCAN+rVV10": 22.24, "LDA": 12.73}, "spacings_from_the_bottom_A": {"r²SCAN+rVV10": [3.098, 3.09, 3.111, 3.119], "rev-vdW-DF2": [3.017, 3.017, 3.041, 3.042], "optB86b-vdW": [3.037, 3.037, 3.059, 3.06], "LDA": [2.893, 2.898, 2.929, 2.926]}, "potential's_step_mV": {"r²SCAN+rVV10": 0.9, "rev-vdW-DF2": -0.1, "optB86b-vdW": -0.1, "LDA": -0.9, "HSE06-D3(BJ)": 1.0}, "methods_agree_on_its_sign": "too small to tell", "polarisation_pC_per_m": {"r²SCAN+rVV10": 0.008, "rev-vdW-DF2": -0.001, "optB86b-vdW": -0.001, "LDA": -0.008, "HSE06-D3(BJ)": 0.009}, "rise_of_the_mean_potential_at_the_atoms_from_each_layer_to_the_next_mV": {"r²SCAN+rVV10": [-46.0, 54.6, -0.6, -7.4], "rev-vdW-DF2": [-51.3, 60.1, -0.4, -8.7], "rev-vdW-DF2 with spin–orbit coupling": [-51.2, 60.0, -0.4, -8.7], "optB86b-vdW": [-48.6, 56.3, -0.3, -7.6], "LDA": [-65.9, 78.1, -0.6, -12.9], "HSE06": [-42.6, 50.0, -0.5, -6.4]}, "electrons_moved_up_across_each_gap_1e12_per_cm2": {"r²SCAN+rVV10": [1.7, -1.78, 0.03, 0.07]}, "gap_eV": {"r²SCAN+rVV10": 1.1, "rev-vdW-DF2": 0.926, "rev-vdW-DF2 with spin–orbit coupling": 0.915, "optB86b-vdW": 0.962, "LDA": 0.785, "HSE06": 1.525}, "valence_and_conduction_edges_against_the_vacuum_above_eV": {"r²SCAN+rVV10": [-5.503, -4.402], "rev-vdW-DF2": [-5.512, -4.586], "rev-vdW-DF2 with spin–orbit coupling": [-5.509, -4.594], "optB86b-vdW": [-5.488, -4.526], "LDA": [-5.396, -4.61], "HSE06": [-5.743, -4.218]}, "their_places": {"r²SCAN+rVV10": ["Γ, with 9%, 39%, 35%, 15% and 2% on the layers from the bottom", "0.53 of the way from Γ to K, with 4%, 12%, 33%, 37% and 14% on the layers from the bottom"], "rev-vdW-DF2 with spin–orbit coupling": ["Γ, with 10%, 42%, 34%, 13% and 2% on the layers from the bottom", "0.53 of the way from Γ to K, with 6%, 14%, 36%, 30% and 14% on the layers from the bottom"], "HSE06": ["Γ, with 9%, 38%, 35%, 15% and 3% on the layers from the bottom", "K, with 0%, 0%, 50%, 50% and 0% on the layers from the bottom"]}, "r²SCAN+rVV10_structure": {"cell_A": [[2.7463, -1.5856, 0.0], [2.7463, 1.5856, 0.0], [0.0, 0.0, 43.0]], "fractional_positions": {"S": "0.0000 0.0000 0.1746; 0.0000 0.0000 0.2471; 0.3333 0.3333 0.3191; 0.3333 0.3333 0.3916; 0.0000 0.0000 0.4635; 0.0000 0.0000 0.5359; 0.3333 0.3333 0.6083; 0.3333 0.3333 0.6808; 0.0000 0.0000 0.7533; 0.0000 0.0000 0.8258", "Mo": "0.3333 0.3333 0.2108; 0.6667 0.6667 0.3554; 0.3333 0.3333 0.4997; 0.0000 0.0000 0.6445; 0.3333 0.3333 0.7896"}}, "run_times": ["r²SCAN+rVV10 relaxation in VASP, 3 runs (3 atoms): 91 to 119 s each on 8 vCPUs (AMD EPYC).", "r²SCAN+rVV10 relaxation in VASP (15 atoms): 717 s on 16 vCPUs (Intel Xeon).", "r²SCAN+rVV10 single point and bands in VASP (15 atoms): 487 s on 32 vCPUs (AMD EPYC).", "rev-vdW-DF2 relaxation in VASP, 3 runs (3 to 15 atoms): 71 to 556 s each on 8 vCPUs (AMD EPYC).", "rev-vdW-DF2 single point and bands in VASP (15 atoms): 388 s on 16 vCPUs (AMD EPYC).", "rev-vdW-DF2 single point and bands with spin–orbit coupling in VASP (15 atoms): 1,094 s on 32 vCPUs (AMD EPYC).", "optB86b-vdW relaxation in VASP, 3 runs (3 to 15 atoms): 59 to 698 s each on 8 vCPUs (AMD EPYC, Intel Xeon).", "optB86b-vdW single point and bands in VASP (15 atoms): 182 s on 16 vCPUs (AMD EPYC).", "LDA relaxation in VASP, 3 runs (3 to 15 atoms): 29 to 930 s each on 8 vCPUs (AMD EPYC, Intel Xeon).", "LDA single point and bands in VASP (15 atoms): 222 s on 16 vCPUs (AMD EPYC).", "r²SCAN+rVV10 single points with spin in VASP (15 atoms): 1,298 s on 16 vCPUs (AMD EPYC).", "r²SCAN+rVV10 single points of the layers, together and alone, in VASP (15 atoms): 580 s on 16 vCPUs (AMD EPYC).", "HSE06-D3(BJ) single point in VASP (15 atoms): 801 s on 32 vCPUs (Intel Xeon)."]}